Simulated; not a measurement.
{"material": "amorphous Si₆₃Mg₂₇Al₁₀ oxide", "family": "silicate glasses and oxynitrides", "design": {"base": "Si", "second": "Mg", "second_percent": 27, "third": "Al", "third_percent": 10, "fourth": null, "fourth_percent": 0, "nitrogen": 0}, "nominal_atomic_percent": {"Al": 3.73, "Mg": 10.07, "O": 62.69, "Si": 23.51}, "method": "One cell of this glass, which learned potentials quenched from the melt and DFT then relaxed. One cell's values scatter about the glass's. Springs kept the hot anions from pairing. So fast a quench leaves more disorder than a real glass has, and the composition may really crystallise or unmix. VASP then calculated the cells in r²SCAN+rVV10 at one k-point, without spin. A cell counts as relaxed if no force is over 0.15 eV/Å. A learned potential proposes how the ions follow a strain or a field, and directions in which it slides are pinned. That can leave one cell's modulus a fifth too high. The moduli are Voigt's averages, an upper bound. Neighbours are counted within 1.32 times the cation's usual distance to its three nearest anions, and their means are over the cations. The mean bond length averages each kind of bond's median. The formation energy is from the elements' crystals and molecules, whose runs had their own cutoff and k-meshes, with no correction. The electrons' responses are plain r²SCAN's. The spectrum is of independent electrons on a finer mesh, with the empty bands raised by HSE06's shift. Tauc's line is fitted where α is 30,000 to 200,000 per cm, and no gap is given where it ends well below the cells' lowest transitions. The index is at 633 nm, from ε∞ in a finite field, with that spectrum's dispersion.", "check_against_measurements": {"summary": "Against measurements on dense films and bulk glasses of oxides and oxynitrides, this method's mean error, and its root-mean-square error in a change, were: density 1% low and 5% (45 cases); Young's modulus 18% low and 21% (29 cases); index 1% high and 3% (34 cases); dielectric constant κ 3% low and 37% (76 cases); Tauc gap 13% low and 23% (31 cases, and 1 with no value). Over amorphous materials of all sorts, they were 1% high and 2% for 50 bond lengths, and 1% high and 13% for 53 coordination numbers. No formation energy or thermal conductivity was compared.", "properties": {"density": {"bar": "met", "least_change_taken_as_resolved": "12%"}, "Young's modulus": {"bar": "missed, with an error in a change of 21% (23% among films), against a bar of 11% and 64% for predicting no change", "least_change_taken_as_resolved": "26%"}, "refractive index": {"bar": "missed, with an error in a change of 4.1% among films, against a bar of 3.5% and 19% for predicting no change", "least_change_taken_as_resolved": "7%"}, "dielectric constant κ": {"bar": "missed, with an error in a change of 37% (45% among films), against a bar of 15% and 90% for predicting no change", "least_change_taken_as_resolved": "57%"}, "Tauc gap": {"bar": "missed, with an error in a change of 23%, against a bar of 9% and 39% for predicting no change", "least_change_taken_as_resolved": "26%"}, "mean bond length": {"bar": "missed, with an error in a change of 2.7% among films, against a bar of 2% and 22% for predicting no change", "least_change_taken_as_resolved": "4%"}, "mean coordination number": {"bar": "missed, with an error in a change of 13% (15% among films), against a bar of 10% and 69% for predicting no change", "least_change_taken_as_resolved": "17%"}}}, "atoms_in_the_cell": {"Al": 4, "Mg": 10, "O": 62, "Si": 23}, "density_g_per_cm3": 2.509, "youngs_modulus_gpa": 75.013, "mean_coordination": 4.243, "mean_bond_length_angstrom": 1.761, "formation_energy_ev_per_atom": -3.003, "static_dielectric_constant": 5.266, "refractive_index": 1.53, "tauc_gap_ev": 6.554, "bulk_modulus_gpa": 52.772, "shear_modulus_gpa": 29.694, "electronic_dielectric_constant": 2.314, "hse06_gap_between_levels_at_gamma_ev": 5.954, "failures": [], "structure_from_the_learned_potential": {"cubic_cell_side_angstrom": 10.975, "positions_angstrom": {"Al": [[1.611, 3.162, 9.108], [7.052, 2.119, 9.856], [9.321, 7.729, 4.371], [0.389, 7.065, 2.086]], "Mg": [[9.293, 3.952, 1.071], [9.313, 3.475, 8.772], [0.88, 9.428, 3.009], [2.082, 10.788, 5.349], [0.071, 2.385, 3.718], [1.614, 5.309, 5.869], [9.064, 10.916, 3.789], [4.882, 10.61, 7.025], [4.608, 0.527, 10.327], [2.963, 2.584, 5.227]], "O": [[7.169, 2.924, 6.186], [4.173, 7.493, 9.925], [9.735, 3.125, 6.765], [7.32, 3.614, 8.678], [6.688, 10.544, 6.415], [4.48, 3.021, 3.795], [0.098, 2.274, 9.186], [4.05, 7.5, 4.537], [6.934, 7.92, 6.293], [5.977, 5.052, 4.267], [6.002, 5.667, 10.938], [3.37, 4.587, 5.345], [4.235, 7.916, 2.017], [2.035, 2.027, 3.557], [6.392, 1.661, 2.639], [10.286, 0.414, 0.043], [1.836, 7.238, 3.098], [10.26, 8.775, 9.823], [1.575, 4.26, 10.425], [6.51, 7.172, 8.84], [0.547, 3.855, 5.031], [9.273, 1.716, 4.66], [6.194, 8.263, 0.323], [1.164, 1.582, 6.087], [1.516, 0.956, 1.162], [10.797, 0.15, 2.838], [8.655, 1.599, 9.358], [4.927, 3.683, 7.52], [0.009, 5.535, 1.335], [0.732, 6.644, 9.983], [1.255, 3.908, 7.476], [8.641, 9.191, 7.686], [10.475, 10.91, 8.379], [3.112, 2.278, 9.045], [5.547, 1.59, 8.903], [3.463, 9.533, 6.149], [2.569, 10.517, 3.279], [4.561, 7.206, 7.061], [3.988, 9.775, 0.27], [0.256, 8.596, 7.477], [3.922, 1.404, 1.735], [0.859, 8.376, 0.98], [9.903, 4.605, 10.24], [8.01, 6.713, 3.957], [6.676, 5.456, 6.89], [7.552, 4.902, 2.102], [3.973, 1.414, 6.637], [8.537, 4.191, 4.432], [3.799, 5.506, 2.906], [8.697, 9.32, 5.008], [4.28, 10.077, 8.837], [10.349, 2.49, 1.821], [8.302, 10.975, 2.05], [0.805, 9.368, 5.033], [5.802, 10.155, 2.105], [10.538, 7.012, 5.487], [10.27, 8.062, 2.974], [5.2, 3.68, 1.396], [6.444, 0.842, 0.14], [7.484, 3.357, 0.188], [1.975, 8.949, 9.647], [2.053, 7.246, 6.203]], "Si": [[6.521, 3.914, 7.325], [10.14, 0.998, 9.529], [3.429, 7.073, 3.107], [5.088, 9.023, 1.257], [4.418, 4.646, 4.129], [8.624, 2.928, 5.47], [6.519, 4.447, 0.878], [6.159, 6.935, 7.272], [10.094, 9.349, 8.322], [4.338, 2.244, 7.993], [2.498, 0.931, 2.463], [0.618, 8.112, 5.998], [3.572, 7.943, 6.006], [7.5, 5.249, 3.751], [0.411, 2.976, 6.397], [10.858, 0.987, 1.436], [0.348, 5.245, 10.701], [0.71, 8.214, 10.367], [6.847, 0.39, 1.68], [3.57, 9.01, 9.795], [5.009, 2.414, 2.382], [5.737, 7.11, 10.249], [7.708, 9.353, 6.349]]}}, "structure_relaxed_by_dft": {"cubic_cell_side_angstrom": 10.96, "positions_angstrom": {"Al": [[1.613, 3.166, 9.105], [7.047, 2.113, 9.84], [9.284, 7.736, 4.365], [0.376, 7.058, 2.092]], "Mg": [[9.286, 3.952, 1.073], [9.291, 3.483, 8.76], [0.876, 9.403, 3.01], [2.067, 10.772, 5.334], [0.087, 2.375, 3.708], [1.623, 5.285, 5.875], [9.061, 10.909, 3.786], [4.856, 10.594, 7.0], [4.615, 0.525, 10.314], [2.975, 2.565, 5.222]], "O": [[7.152, 2.914, 6.169], [4.16, 7.487, 9.918], [9.721, 3.129, 6.758], [7.308, 3.613, 8.664], [6.657, 10.55, 6.388], [4.479, 3.003, 3.794], [0.097, 2.286, 9.166], [4.046, 7.476, 4.528], [6.927, 7.922, 6.286], [5.961, 5.041, 4.251], [5.989, 5.663, 10.928], [3.364, 4.569, 5.345], [4.247, 7.886, 2.011], [2.047, 1.993, 3.563], [6.404, 1.653, 2.652], [10.289, 0.41, 0.032], [1.83, 7.235, 3.092], [10.227, 8.771, 9.818], [1.578, 4.263, 10.422], [6.505, 7.155, 8.824], [0.548, 3.844, 5.02], [9.268, 1.718, 4.653], [6.198, 8.262, 0.315], [1.167, 1.573, 6.08], [1.526, 0.948, 1.152], [10.798, 0.158, 2.845], [8.647, 1.595, 9.338], [4.916, 3.686, 7.514], [10.954, 5.532, 1.341], [0.724, 6.647, 9.976], [1.26, 3.905, 7.468], [8.618, 9.214, 7.675], [10.478, 10.898, 8.358], [3.103, 2.271, 9.032], [5.544, 1.593, 8.899], [3.443, 9.514, 6.137], [2.569, 10.468, 3.264], [4.549, 7.191, 7.051], [3.996, 9.767, 0.279], [0.246, 8.567, 7.48], [3.939, 1.373, 1.741], [0.848, 8.375, 0.992], [9.886, 4.604, 10.224], [7.976, 6.724, 3.94], [6.671, 5.451, 6.857], [7.538, 4.892, 2.098], [3.975, 1.416, 6.627], [8.525, 4.198, 4.428], [3.774, 5.479, 2.896], [8.678, 9.329, 4.999], [4.274, 10.07, 8.822], [10.348, 2.49, 1.812], [8.323, 0.007, 2.035], [0.788, 9.357, 5.033], [5.819, 10.132, 2.125], [10.483, 7.011, 5.486], [10.249, 8.057, 2.979], [5.194, 3.661, 1.388], [6.442, 0.841, 0.145], [7.482, 3.346, 0.184], [1.963, 8.965, 9.65], [2.036, 7.228, 6.183]], "Si": [[6.512, 3.913, 7.307], [10.134, 1.002, 9.506], [3.423, 7.053, 3.097], [5.095, 9.009, 1.267], [4.405, 4.629, 4.122], [8.612, 2.931, 5.461], [6.51, 4.435, 0.87], [6.15, 6.925, 7.254], [10.073, 9.339, 8.313], [4.335, 2.244, 7.987], [2.509, 0.903, 2.454], [0.599, 8.096, 5.994], [3.557, 7.924, 5.994], [7.484, 5.251, 3.743], [0.412, 2.966, 6.393], [10.85, 0.982, 1.429], [0.345, 5.245, 10.694], [0.698, 8.219, 10.362], [6.856, 0.386, 1.682], [3.561, 9.007, 9.787], [5.016, 2.399, 2.382], [5.729, 7.102, 10.232], [7.686, 9.363, 6.336]]}}, "run_times": ["melt and quench on the learned potential PET-MAD-S 1.6 (with VASP's single points, to correct its pressure), 6 runs (99 to 102 atoms): 6,797 to 7,326 s each on 4 vCPUs (AMD EPYC).", "r²SCAN+rVV10 relaxation in VASP, 6 runs (99 to 102 atoms): 321 to 586 s each on 16 vCPUs (AMD EPYC).", "r²SCAN response to a field in VASP, 4 runs (99 to 102 atoms): 1,096 to 1,460 s each on 16 vCPUs (AMD EPYC, Intel Xeon).", "r²SCAN response to a field in VASP (again, by damped steps, as the Born charges had missed their sum rule) (99 atoms): 893 s on 16 vCPUs (Intel Xeon).", "r²SCAN+rVV10 force constants in VASP, 4 runs (99 to 102 atoms): 411 to 900 s each on 16 vCPUs (AMD EPYC).", "r²SCAN+rVV10 elastic constants in VASP, 6 runs (99 to 102 atoms): 568 to 1,027 s each on 16 vCPUs (AMD EPYC, Intel Xeon).", "HSE06 levels in VASP, 4 runs (99 to 102 atoms): 145 to 388 s each on 16 vCPUs (AMD EPYC).", "r²SCAN optical spectrum in VASP, 4 runs (99 to 102 atoms): 323 to 569 s each on 16 vCPUs (AMD EPYC, Intel Xeon)."]}